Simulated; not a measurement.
{"formula": "BP", "space_group": "P6_3mc", "property": "point defect", "of": {"defect": "Ge on B's site"}, "method": {"name": "r²SCAN supercell at one k-point, searched from several starting structures in PBEsol, corrected for its size, and set against HSE06's band edges", "program": "VASP 6.6.1, with our DFT code for the band edges and the permittivity, and pydefect 0.10.1 for the correction", "known_error": "Twenty donors' levels were 0.15 eV from measured ones on average, but the seven deeper than 0.1 eV were 0.4 off and the worst 1.4; formation energies were 0.5 eV off for Schottky and Frenkel pairs, nearly all in halides, and a like calculation of neutral oxygen vacancies was 0.8 eV off."}, "notes": ["Charges from +1 to −1 were calculated, in a supercell of 72 atoms whose images lie 9.6 Å apart. There, at one mean-value k-point, away from Γ, VASP relaxed eight defect structures with PBEsol, and then, with r²SCAN, the best at each charge that the defect held. A relaxation stops, often at its first step in the second functional, once it is predicted to gain under 4 meV more in the first or 8 meV in the second, and that gain is counted. One that runs out of steps may have up to 50 meV left. The size correction (after Kumagai and Oba) uses a static permittivity of 8.6 to 9.1 by axis.", "Only the nearest neighbours are listed, so longer bonds may be left out.", "The remaining notes are on the crystal's structure and ground state.", "A real form can lie above another if it is made at high pressure or temperature. DFT can also misrank two forms, as r²SCAN puts rutile above anatase, and hcp Co above bcc.", "The gap in r²SCAN is typically 20 to 30% too narrow, by our tests."], "caution": "Some of these results are doubtful; see the notes after them.", "structure": {"cell": {"a": 3.191, "c": 5.295}, "sites": [["B", "2b", "1/3", "2/3", 0], ["P", "2b", "1/3", "2/3", 0.3742]], "relaxed_in": "r²SCAN", "starting_structure": "a calculated one from the Materials Project"}, "values": {"host_band_gap_eV": 1.71, "stable_charges": [1, 0], "transition_levels": [{"charges": "+1/0", "above_valence_band_eV": 1.65, "below_conduction_band_eV": 0.06, "kind": "shallow donor"}], "formation_energy_with_fermi_level_at_valence_band_top_eV": {"+1": 1.28, "0": 2.94}, "formation_energy_with_fermi_level_in_mid_gap_eV": 2.14, "growth_for_these_energies": {"favours_the_defect": "most", "chemical_potentials_from_elements_at_0_K_eV": {"Ge": -0.05, "B": -0.94}, "in_equilibrium_with": ["solid GeP from the Materials Project"]}}, "ground_state": {"method": "r²SCAN", "program": "our DFT code", "energy_above_hull_meV_per_atom": 14, "magnetic_order": "none"}, "notes_on_the_results": {"notes": ["Aligned by the mean electrostatic potential, HSE06's valence-band top lies 0.38 eV below r²SCAN's, and its conduction-band bottom 0.11 eV above r²SCAN's, whose gap is 1.22 eV with the supercell's settings. Unless it is said below, a deep level stays put while those edges move, so its depth changes by that edge's shift.", "The level (+1/0) is shallow: no deeper state of its electron was found by a search that began in PBEsol, and a hydrogen-like model with a calculated band mass of 0.34 free-electron masses binds it by roughly 0.06 eV.", "At a charge of +1, it has 4 P at 2.19 Å, where B had 4 P at 1.96 Å.", "At a charge of −1 the extra electrons spread widely from each of the search's usual starting structures that settled in PBEsol, whose conduction band lies too low. So four distorted starting structures were relaxed again at a k-point where that band lies 0.85 eV higher. None gave a settled structure with those electrons localised in the gap. A DX centre isn't ruled out.", "With the Fermi level at the valence-band top, the formation energy is 5.48 eV at a charge of −1. By these runs that charge is never stable, and in a larger cell the defect may not keep it.", "The remaining notes are on the crystal's structure and ground state.", "The crystal lies 14 meV per atom above another structure of this formula, a measured one (COD 9008835) in space group F-43m."]}, "run_times": {"this_property": ["Our DFT code, r²SCAN single point (4 atoms, 245 k-points): 3 s on 4 vCPUs (Intel Xeon 6975P-C).", "Our DFT code, HSE06 single point with band energies (4 atoms, 405 k-points, bands at 1 k-point): 20 s on 16 vCPUs (Intel Xeon).", "Our DFT code, r²SCAN single point with band energies (4 atoms, 486 k-points, bands at 4 k-points): 3 s on 4 vCPUs (Intel Xeon 6975P-C).", "Our DFT code, r²SCAN DFPT Γ-point phonons, permittivity and Born charges with their ground state (4 atoms, 405 k-points, further k-points of its own for the field's response): 23 s on 4 vCPUs (Intel Xeon).", "pydefect, finite-size charge corrections, 8 runs: 2 to 3 s each on 4 vCPUs (AMD EPYC), summing to 18 s.", "Its runs, timed or not, include those on the perfect crystal, and any on an element, but not those behind its hull of competing phases."]}}